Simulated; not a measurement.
{"formula": "Ca5V3O13", "space_group": "P6_3/m", "property": "lattice thermal conductivity", "of": {"temperature_K": 600}, "method": {"name": "the phonons' Boltzmann equation with three-phonon, four-phonon and isotope scattering but none by spins, and wave-like tunnelling between branches, on forces from r²SCAN", "program": "The DFT code, phono3py 4.13 and FourPhonon 1.3, with our own scripts for the force constants", "known_error": "In our tests near 300 K, some in PBEsol, crystals that were too anharmonic for this method or had imaginary modes came out at 0.3 to 4 times the measured value."}, "notes": ["The crystal is taken as perfectly ordered, and any mixing of its elements on one kind of site, as in a solid solution, would usually lower the conductivity, and greatly if their masses differ widely.", "The forces are those of the antiferromagnetic state that was calculated, at 0 K. Heat that the spins carry is left out, and so is their scattering of phonons. That scattering would lower the lattice's part, above all where the spins are disordered. In our test at 300 K, MnF₂, MnO and MnTe, and NiO and Fe₂O₃ with a U, came out at 0.7 to 1.4 times their measured conductivities, but Cr₂O₃ at 3.4 times.", "An element's sites are numbered in the order in which the structure lists them.", "Wavevectors q are in the reciprocal axes of the conventional cell.", "The remaining notes are on the crystal's structure and ground state.", "Where the moments lie on non-metals, the gap in r²SCAN can be far narrower than a hybrid functional's.", "r²SCAN can choose the wrong magnetic order, or give one to a crystal that really has none."], "caution": "Some of these results are doubtful; see the notes after them.", "values": {"conductivity_W_per_m_K": null}, "structure": {"cell": {"a": 9.872, "c": 6.879}, "sites": [["Ca", "4f", "1/3", "2/3", 0.0027], ["Ca", "6h", 0.2534, 0.0135, 0.25], ["V", "6h", 0.4037, 0.3733, 0.25], ["O", "2a", 0, 0, 0.25], ["O", "6h", 0.1649, 0.6642, 0.25], ["O", "6h", 0.5313, 0.1369, 0.25], ["O", "12i", 0.0884, 0.3396, 0.5545]], "relaxed_in": "r²SCAN", "starting_structure": "a calculated one from the Materials Project"}, "ground_state": {"method": "r²SCAN", "program": "dft", "energy_above_hull_meV_per_atom": 9, "magnetic_order": "antiferromagnetic"}, "notes_on_the_results": {"notes": ["The conductivity isn't settled, since at 600 K the calculated widths of its phonons are on average 13.3% of their frequencies, and we trust this perturbation theory only up to 8%. Without four-phonon scattering, whose calculated rates are unsure once they are so high, the mean width would be 7.3%. The fitted force constants give no imaginary phonon.", "The solution itself came to 1.14 W/(m K), as a mean over directions. That and the figures below may be far off, and count as no values. In our tests, crystals that were too anharmonic mostly came out at 0.4 to 0.9 times their measured conductivities, but CuI at 4 times. The force constants were fitted to the forces in 34 randomly displaced supercells, with Born charges found by perturbation theory with PBEsol+U, on the crystal as relaxed in that, with a U of 2.4 eV on V.", "By direction, the solution came to 1.12 W/(m K) in the plane of a and b, and 1.17 along c.", "The heat capacity is 2.75 MJ/(m³ K). In displacements as large as classical thermal motion's, the cubic forces are 23% of the harmonic ones. The strongest bonds set that figure, which says little of a loosely held atom. Over all the modes, most of which carry little heat, the phonons' widths are on average 13.3% of their frequencies, and would be 7.3% without four-phonon scattering. Four-phonon collisions make 35% of the scattering of those that carry the heat.", "Half of the heat is carried by phonons below 62 cm⁻¹, and nine tenths below 284, in a spectrum that reaches 950 and whose widest gap runs from 468 to 798. Half is carried by free paths of over 1.4 nm, in modes that hold 0.76% of the heat capacity. Half is carried by phonons that are faster than 2.2 km/s, and half by those that live longer than 0.71 ps. These medians follow whichever modes still carry the heat, so more scattering can raise them.", "By frequency, in steps of 50 cm⁻¹ from zero, the shares of the heat are 45, 19, 12, 8, 3, 4, 1, 2 and 1%, with 4% above 450. By branch, counted from the lowest at each wavevector, the first 6 carry 11, 33, 6, 2, 6 and 2%, and the other 120 together 41%.", "These are the 8 modes with the largest shares of the heat on this mesh of 125 wavevectors, each with its number of equivalent wavevectors, its frequency, speed and lifetime, and their joint share: branch 2 at q = (1/5, 0, 0), ×6, 26 cm⁻¹, 3.1 km/s, 8.0 ps, 14.5%; branch 2 at q = (1/5, 0, 1/5), ×12, 40 cm⁻¹, 3.0 km/s, 2.1 ps, 7.5%; branch 3 at q = (1/5, 0, 0), ×6, 40 cm⁻¹, 4.5 km/s, 1.2 ps, 4.8%; branch 5 at q = (0, 0, 1/5), ×2, 66 cm⁻¹, 5.9 km/s, 1.4 ps, 4.3%; branch 1 at q = (1/5, 0, 1/5), ×12, 31 cm⁻¹, 2.3 km/s, 1.8 ps, 4.0%; branch 2 at q = (1/5, 1/5, 0), ×6, 43 cm⁻¹, 2.7 km/s, 3.2 ps, 3.7%; branch 2 at q = (0, 0, 1/5), ×2, 32 cm⁻¹, 3.3 km/s, 1.9 ps, 1.9%; branch 1 at q = (0, 0, 1/5), ×2, 32 cm⁻¹, 3.3 km/s, 1.9 ps, 1.9%. The modes nearest Γ also stand for the longer waves that the mesh misses, so their shares, and those of the lowest frequencies, depend on the mesh. The four-phonon rates are sampled at random, so the lifetime and share of a mode that is scattered mostly that way can be far off.", "It would be 21% higher without four-phonon scattering, the same with one isotope of each element, and the same by relaxation times, which treat every collision as resisting the flow. Tunnelling between modes gives 75% of it, or 0.85 W/(m K), which is left out of the shares of the heat above. Our own correction for the longest sound waves, which phono3py's mesh samples poorly, gives 4% of the conductivity. In grains of 100 nm, whose walls scatter every phonon, it is 1.12 W/(m K), or 98% as much. That includes 0.85 W/(m K) of tunnelling, which was calculated again with the walls' scattering added to the modes' widths. Of the heat in those grains, tunnelling aside, half is carried below 65 cm⁻¹ and nine tenths below 292, and the lowest three branches carry 46%. With tunnelling, the conductivity within such a grain is 1.10 W/(m K) along a, 1.10 along b and 1.16 along c. Tunnelling isn't calculated again for the mean values without four-phonon scattering and with one isotope of each element, but is held at 0.85 W/(m K).", "By the fitted force constants, the lowest optical mode at Γ is 34 cm⁻¹, with 58% of its kinetic energy on O (40% on O4 and 11% on O3) and 32% on Ca (30% on Ca1); and the lowest mode of the waves that double the cell, at M, is 45 cm⁻¹, with 66% of its kinetic energy on O (44% on O4) and 26% on Ca (17% on Ca1). Under 40 cm⁻¹ the fit can be off by tens of cm⁻¹, and can hide a weak instability. A mode can be low because its atoms are heavy, so these shares needn't show which atom is held most loosely.", "At 600 K its phonons are strongly damped. Heat then also shifts their frequencies, which is left out, and can change the value by a third or more.", "A separate calculation of its harmonic spectrum, by frozen waves, found no imaginary mode at its own wavevectors.", "The remaining notes are on the crystal's structure and ground state.", "The crystal's relaxation began in space group P6_3 with 42 atoms in the primitive cell, and ended within 0.03 Å of the higher symmetry of space group P6_3/m."]}, "run_times": {"this_property": ["Drawing of randomly displaced supercells: 3 s on 4 vCPUs (AMD EPYC).", "r²SCAN single point, 38 runs (spin-polarised): from 48 s (126 atoms, 4 k-points) to 9.3 min (210 atoms, 12 k-points) on 16 vCPUs, summing to 75 min.", "PBEsol+U single point, 2 runs (42 atoms, spin-polarised): 93 s (36 k-points) and 2.1 min (96 k-points) on 4 vCPUs (Intel Xeon).", "PBEsol+U relaxation (42 atoms, 45 k-points, spin-polarised, 5 steps): 30 s on 16 vCPUs (AMD EPYC).", "PBEsol+U single point with band energies, 2 runs (42 atoms, 96 k-points, spin-polarised): 51 s (bands at 15 k-points) and 2.0 min (bands at 40 k-points) on 16 vCPUs (AMD EPYC).", "PBEsol+U DFPT permittivity and Born charges with their ground state (42 atoms, 96 k-points, 96-point k-mesh for the field's response in a reduced basis, spin-polarised): 9.8 min on one H100 GPU.", "phono3py and FourPhonon, phonon Boltzmann transport with three-phonon scattering and randomly sampled four-phonon processes, after a fit of force constants to given forces (42 atoms, 125 three-phonon q-points): 4.7 min on 16 vCPUs (Intel Xeon).", "Together these used 22 vCPU-hours and 9.8 min of an H100."]}}